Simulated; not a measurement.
{"formula": "NiPdPt", "space_group": "Cmcm", "property": "magnetocrystalline anisotropy and orbital moments", "method": {"name": "r²SCAN with spin–orbit coupling, by second variation with a local stand-in for r²SCAN's exchange–correlation kernel in the spins' response", "program": "dft", "known_error": "On 20 ferromagnetic metals in our tests, given their measured structures and orders, it had the measured easy direction for 15 and the anisotropy constant within a factor of two for 10, but another order can reverse its sign."}, "notes": ["Orbital moments are means over a site's atoms, within atomic spheres, in second variation, and positive where parallel to the atom's spin.", "The finest k-mesh has 20,250 points, with 58 empty bands and a smearing of 0.1 eV.", "The anisotropy is for 0 K, and includes the dipolar energy. We haven't tested the orbital moments against measurements.", "The remaining notes are on the crystal's structure and ground state.", "r²SCAN can give a metal moments that are too large, or that the real one lacks, and can choose the wrong order."], "caution": "Some of these results are doubtful; see the notes after them.", "structure": {"cell": {"a": 2.706, "b": 15.435, "c": 3.99}, "sites": [["Ni", "4c", 0, 0.0455, 0.25], ["Pd", "4c", 0, 0.2058, 0.25], ["Pt", "4c", 0, 0.3924, 0.25]], "relaxed_in": "r²SCAN", "starting_structure": "a calculated one from the Alexandria database"}, "values": {"anisotropy_constant_MJ_per_m3": 0.038, "anisotropy_energy_meV_per_magnetic_atom": 0.0099, "hard_axis": "a", "direction_is_clear_of_the_k_point_error": false, "spin_magnetisation_T": 0.46, "orbital_moments_μB": {"spins along c": {"Ni": 0.025, "Pd": 0.015, "Pt": 0.097}, "spins along b": {"Ni": 0.008, "Pd": 0.012, "Pt": 0.097}}}, "ground_state": {"method": "r²SCAN", "program": "dft", "energy_above_hull_meV_per_atom": 46, "magnetic_order": "ferromagnetic"}, "notes_on_the_results": {"notes": ["Spin–orbit coupling is added to the collinear state by second variation. In r²SCAN the spin moments within atomic spheres are Ni 1.10, Pd 0.26, Pt 0.38 μB. The magnetic atoms are taken to be those of Ni.", "The easiest direction comes out as c. Spins along b cost 0.010 meV per magnetic atom more, and along a, the hardest, 1.907. The barrier between the first two is K = 0.04 MJ/m³, to within about 0.37 from the k-points and their smearing. K is too near its error, so which direction is easier isn't settled.", "In meV per magnetic atom, the energy along b less that along c is made of +0.000 from spin–orbit coupling in second variation and +0.010 from the dipolar fields of every atom's moment (without a sample's shape). Half the change in each element's spin–orbit energy is Ni +0.384, Pd +0.160, Pt −0.764. That splits what two elements cause together equally between them, and would add up to the first part if second order were exact. Here the shares add up to −0.220, which is far from it, so they are at best a rough guide to which element causes the anisotropy.", "The anisotropy field 2|K|/M would be 0.207 T and the hardness 0.47, but no field, magnetic hardness or energy product is given as a value, since K's sign isn't settled.", "The elements' parts nearly cancel, so second variation may be far off a self-consistent result."]}, "run_times": {"this_property": ["r²SCAN single point with force-theorem magnetic anisotropy, 3 runs (6 atoms, 750 k-points, spin-polarised): from 43 s to 4.3 min (20,250-point k-mesh for the non-self-consistent bands) on 16 vCPUs (AMD EPYC), summing to 6.8 min.", "pymatgen, Ewald sums of magnetic dipoles: 1 s on 4 vCPUs (AMD EPYC).", "Together these used 1.8 vCPU-hours."]}}